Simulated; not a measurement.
{"formula": "YRuPdGe2", "space_group": "I-4m2", "property": "Mössbauer parameters", "of": {"nucleus": "99Ru"}, "method": {"name": "r²SCAN", "program": "dft", "known_error": "In our tests its isomer shifts missed 11 measured ones by 0.06 mm/s on average, of a range of 1.9."}, "notes": ["The parameters are for atoms at rest. Velocities are for the γ ray of 89.4 keV. The coupling is eQVzz, for the excited level's tabulated quadrupole moment Q of +231 mb (Stone, IAEA, INDC(NDS)-0833, 2021).", "The isomer shift is against Ru metal, from the density at the nucleus by a straight line that is fitted to the measured shifts of 11 sites. Four of those are complex ions, which we calculated in salts of our own choice. We haven't compared this nucleus's calculated couplings with measured ones."], "values": {"sites": {"Ru": {"isomer_shift_mm_per_s": -0.52, "quadrupole_coupling_mm_per_s": -0.3, "Vzz_1e21_V_per_m2": -3.85, "asymmetry": 0, "Vzz_axis": "along c"}}}, "structure": {"cell": {"a": 4.119, "c": 10.424}, "sites": [["Y", "2a", 0, 0, 0], ["Ru", "2c", 0, 0.5, 0.25], ["Pd", "2d", 0, 0.5, 0.75], ["Ge", "4e", 0, 0, 0.3795]], "relaxed_in": "r²SCAN", "starting_structure": "a calculated one from the Alexandria database"}, "ground_state": {"method": "r²SCAN", "program": "dft", "energy_above_hull_meV_per_atom": 23, "magnetic_order": "none"}, "notes_on_the_results": {"notes": ["By Löwdin's projections, Ru's d orbitals hold 7.52 electrons, and dxy + dx²−y² − (dxz + dyz)/2 − dz² is −0.12, with z along the axis of Vzz. These counts move charge from anions to cations, so they compare only between sites with like neighbours, and to about 0.03 electron. A positive imbalance makes Vzz more positive, but uneven p orbitals, which aren't counted, often outweigh it."]}, "run_times": {"this_property": ["r²SCAN single point with electric field gradients, 2 runs (5 atoms): 22 s (2,048 k-points) and 42 s (4,608 k-points) on 4 vCPUs (AMD EPYC).", "r²SCAN single point (5 atoms, 972 k-points): 17 s on 4 vCPUs (AMD EPYC).", "Together these used 5.4 vCPU-minutes."]}}